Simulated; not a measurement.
{"formula": "Mg2In6Bi", "space_group": "C2/m", "property": "plasma frequency and Fermi velocity", "method": {"name": "r²SCAN", "program": "The DFT code and BoltzTraP2 26.3.1", "known_error": "In our tests on 28 metals, its plasma frequencies missed the measured ones by 13% in the median and were mostly too high, most of all in the magnets Fe and FeSn, at 1.7 and 2.6 times the measured."}, "notes": ["BoltzTraP2 interpolated the bands from 15570 irreducible k-points. The sums over the Fermi surface are at 300 K, without spin–orbit coupling. The plasma frequency is Drude's, unscreened. All electrons are taken to have one mean free path λ, which isn't calculated. Correlations that make electrons heavier are left out."], "structure": {"cell": {"a": 13.754, "b": 3.365, "c": 10.327, "beta": 105.38}, "sites": [["Mg", "4i", 0.3392, 0, 0.7711], ["In", "4i", 0.004, 0, 0.3418], ["In", "4i", 0.3237, 0, 0.1179], ["In", "4i", 0.3279, 0, 0.4345], ["Bi", "2a", 0, 0, 0]], "relaxed_in": "r²SCAN", "starting_structure": "a calculated one from the Alexandria database"}, "values": {"plasma_frequency_eV": 6.7, "rms_fermi_velocity_1e5_m_per_s": 9.84, "resistivity_times_mean_free_path_1e-16_ohm_m2": 11.7, "lowest_plasma_frequency_eV": 5.62, "highest_plasma_frequency_eV": 7.3, "resistivity_times_mean_free_path_along_best_axis_1e-16_ohm_m2": 9.91, "resistivity_times_mean_free_path_along_worst_axis_1e-16_ohm_m2": 15.2}, "ground_state": {"method": "r²SCAN", "program": "dft", "energy_above_hull_meV_per_atom": 93, "magnetic_order": "none"}, "notes_on_the_results": {"notes": ["The plasma frequency is 7.30 eV at 6° from c, 7.05 along b and 5.62 at 6° from the normal to the bc plane, with a root mean square of 6.70. On their own k-mesh, these sums have 0.45 states per eV and atom at the Fermi level.", "The resistivity times λ is 9.91 × 10⁻¹⁶ Ω m² at 5° from c, 11.2 along b and 15.2 at 5° from the normal to the bc plane, with a harmonic mean of 11.7."]}, "run_times": {"this_property": ["r²SCAN single point with band energies, 19 runs (9 atoms, 225 k-points): from 10 s (bands at 320 k-points) to 69 s (bands at 2,224 k-points) on 16 vCPUs (AMD EPYC), summing to 12 min.", "BoltzTraP2, band interpolation and Boltzmann transport, 4 runs (9 atoms): from 13 s (7 bands, 111 irreducible k-points) to 30 s (8 bands, 1,815 irreducible k-points) on 4 vCPUs, summing to 78 s.", "BoltzTraP2, band interpolation and Boltzmann transport, 2 runs (9 atoms, 8 bands): 1.7 min (5,545 irreducible k-points) and 14 min (15,570 irreducible k-points) on 32 vCPUs (AMD EPYC).", "Together these used 12 vCPU-hours."]}}